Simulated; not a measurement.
{"material": "amorphous Al₀.₈Sc₀.₂O₁.₅ on GaAs", "family": "amorphous insulators on silicon, germanium and other cubic channels", "design": {"channel": "GaAs", "host": "Al", "guest": "Sc", "share": 0.2, "nitrogen": 0}, "what": "one periodic stack of amorphous Al₀.₈Sc₀.₂O₁.₅ and GaAs(001), with two interfaces", "formula": "Al48Ga48Sc12As40O102", "method": "A stack is periodic, with two abrupt interfaces on GaAs(001), and has no native oxide, interlayer, hydrogen or fixed charge. Both of the channel's faces end in Ga. The insulator has just enough extra anions to take the electrons of the faces' cut bonds. The insulator was melted and quenched between the faces by the learned potential PET-MAD, with every mass set to 25 u, under restraints that keep the channel whole, its back bonds free of anions, the anions apart and the film unpolarised. Then r²SCAN relaxed it for up to about eight steps at one k-point, with the channel's inner planes held, and lined up the two sides by the potentials at their atoms. The insulator's edges are medians over 6 cells of the glass alone, which PET-MAD quenched and r²SCAN relaxed. They are from PBE0 with 1/ε∞ of exact exchange, in one snapshot of PET-MAD's zero-point and 300 K vibrations. The channel's edges are HSE06's at r²SCAN's lattice, with the valence edge raised as spin–orbit coupling raises r²SCAN's. The code is our DFT code, but for the channel's lattice and spin–orbit shift and the glass's ε∞, which are VASP's.", "check_against_measurements": {"summary": "This method failed its check, against internal photoemission from one group on 12 channels and photoemission from seven groups on silicon. Between channels, a change in the insulator's conduction edge over the channel's valence edge was 0.68 eV off (root mean square), where 0.5 was allowed and predicting no change gives 0.70. A change of insulator was 0.69 eV off for electrons, against 0.64, and 0.87 for holes, against 0.92. Without silica, both were about twice as far off as predicting no change. Against internal photoemission, the conduction edges of insulators other than silica lay 0.5 eV too low on silicon, on average, and 0.5 eV too high on germanium. Barriers for holes were 0.7 eV too high on average, and Al₂O₃'s and HfO₂'s on silicon 0.9 to 2.3 eV too high. Nine of the alloy channels weren't compared, SiGe among them. The channel's gap, which the barrier for electrons subtracts, is unchecked, as are the density, the permittivity and the bonds.", "properties": {}}, "caveats": ["The potential feels no long-range field, and it sets where the ions near the interface end up, and so the interface's dipole. Melting eight pairs again in r²SCAN moved their mean barriers by up to 0.7 eV, and the standard errors leave that out.", "A stack has a gap if r²SCAN gives it over 0.3 eV at its one k-point. The others are averaged in, and the mean is unsound if they are the majority.", "By our own rule, a cell is partly crystallised if its cations' strongest Bragg peak is over half a perfect crystal's. Glassy ones have 0.15 to 0.4 of it, and some lie between.", "The hybrid's gaps of these glasses can miss those of real films by about 2 eV either way. Silica's is 9.9 eV against a measured 8.9 (Afanas'ev and Stesmans, 2000)."], "against_photoemission": "This very pair wasn't compared. In the check's Al₂O₃ on GaAs, the insulator's conduction edge over the channel's valence edge is 0.12 eV below one group's measured value, and the barrier for holes is 1.19 eV above what follows from that group's gap of the insulator. This design may miss by another amount.", "this_stack": {"electron_barrier_ev": 2.175, "hole_barrier_ev": 3.575, "r2scan_gap_at_one_k_point_ev": 1.865}, "mean_of_all_stacks": {"electron_barrier_ev": 2.319, "hole_barrier_ev": 3.432, "percent_with_a_gap": 100.0}, "partly_crystallised": false, "strongest_bragg_peak_of_the_cations": 0.16, "mean_atom_of_the_channel_faces": {"bonds_to_insulator_anions": 2.0, "bonds_to_insulator_cations": 0.25, "bonds_along_the_face": 0.0, "share_with_under_four_bonds": 0.0}, "largest_force_left_ev_angstrom": 0.07, "quench_ps": 14.1, "structure_from_learned_potential": {"lattice_angstrom": [[11.336, 0.0, 0.0], [0.0, 11.336, 0.0], [0.0, 0.0, 31.018]], "sites_fractional": [["Ga", 0.0284, 0.0239, 0.4575], ["Ga", 0.2568, 0.2427, 0.4492], ["Ga", 0.0011, 0.4859, 0.4577], ["Ga", 0.2783, 0.796, 0.4579], ["Ga", 0.5155, 0.0008, 0.4598], ["Ga", 0.7785, 0.2895, 0.4646], ["Ga", 0.5123, 0.5227, 0.4503], ["Ga", 0.7222, 0.7277, 0.4596], ["As", 0.1301, 0.3771, 0.4093], ["As", 0.3945, 0.1247, 0.4099], ["As", 0.131, 0.8854, 0.4099], ["As", 0.3731, 0.6408, 0.4116], ["As", 0.6333, 0.3782, 0.4127], ["As", 0.874, 0.1331, 0.418], ["As", 0.6264, 0.871, 0.4113], ["As", 0.8819, 0.6308, 0.4163], ["Ga", 0.9993, 0.2487, 0.3665], ["Ga", 0.2564, 0.0074, 0.3651], ["Ga", 0.0037, 0.7533, 0.3671], ["Ga", 0.2525, 0.5066, 0.3655], ["Ga", 0.509, 0.2546, 0.3652], ["Ga", 0.7524, 0.0026, 0.368], ["Ga", 0.5016, 0.7541, 0.3642], ["Ga", 0.7573, 0.5059, 0.367], ["As", 0.125, 0.125, 0.3198], ["As", 0.375, 0.375, 0.3198], ["As", 0.125, 0.625, 0.3198], ["As", 0.375, 0.875, 0.3198], ["As", 0.625, 0.125, 0.3198], ["As", 0.875, 0.375, 0.3198], ["As", 0.625, 0.625, 0.3198], ["As", 0.875, 0.875, 0.3198], ["Ga", 0.0, 0.0, 0.2741], ["Ga", 0.25, 0.25, 0.2741], ["Ga", 0.0, 0.5, 0.2741], ["Ga", 0.25, 0.75, 0.2741], ["Ga", 0.5, 0.0, 0.2741], ["Ga", 0.75, 0.25, 0.2741], ["Ga", 0.5, 0.5, 0.2741], ["Ga", 0.75, 0.75, 0.2741], ["As", 0.125, 0.375, 0.2284], ["As", 0.375, 0.125, 0.2284], ["As", 0.125, 0.875, 0.2284], ["As", 0.375, 0.625, 0.2284], ["As", 0.625, 0.375, 0.2284], ["As", 0.875, 0.125, 0.2284], ["As", 0.625, 0.875, 0.2284], ["As", 0.875, 0.625, 0.2284], ["Ga", 0.0, 0.25, 0.1827], ["Ga", 0.25, 0.0, 0.1827], ["Ga", 0.0, 0.75, 0.1827], ["Ga", 0.25, 0.5, 0.1827], ["Ga", 0.5, 0.25, 0.1827], ["Ga", 0.75, 0.0, 0.1827], ["Ga", 0.5, 0.75, 0.1827], ["Ga", 0.75, 0.5, 0.1827], ["As", 0.125, 0.125, 0.1371], ["As", 0.375, 0.375, 0.1371], ["As", 0.125, 0.625, 0.1371], ["As", 0.375, 0.875, 0.1371], ["As", 0.625, 0.125, 0.1371], ["As", 0.875, 0.375, 0.1371], ["As", 0.625, 0.625, 0.1371], ["As", 0.875, 0.875, 0.1371], ["Ga", 0.0026, 0.9961, 0.092], ["Ga", 0.2522, 0.2536, 0.0916], ["Ga", 0.0025, 0.4942, 0.0899], ["Ga", 0.2547, 0.75, 0.0897], ["Ga", 0.5052, 0.9946, 0.0936], ["Ga", 0.7521, 0.254, 0.089], ["Ga", 0.4967, 0.5003, 0.0879], ["Ga", 0.7585, 0.7413, 0.0916], ["As", 0.1367, 0.3804, 0.0424], ["As", 0.3819, 0.123, 0.052], ["As", 0.1252, 0.872, 0.0437], ["As", 0.3774, 0.6344, 0.0391], ["As", 0.6218, 0.3759, 0.0408], ["As", 0.8982, 0.1322, 0.0456], ["As", 0.6333, 0.869, 0.0487], ["As", 0.875, 0.6134, 0.0429], ["Ga", 0.0513, 0.2285, 0.9956], ["Ga", 0.2631, 0.0014, 0.0056], ["Ga", 0.0192, 0.7228, 0.0005], ["Ga", 0.2339, 0.5263, 0.9918], ["Ga", 0.5166, 0.2174, 0.0017], ["Ga", 0.7557, 0.0091, 0.0118], ["Ga", 0.5251, 0.7507, 0.9959], ["Ga", 0.734, 0.5092, 0.9919], ["Al", 0.3381, 0.8115, 0.7529], ["Al", 0.0321, 0.6532, 0.9139], ["Al", 0.2451, 0.045, 0.7052], ["Al", 0.8015, 0.2657, 0.6472], ["Al", 0.4472, 0.7057, 0.6885], ["O", 0.389, 0.3561, 0.6486], ["O", 0.0296, 0.8414, 0.7369], ["O", 0.0112, 0.2824, 0.7679], ["O", 0.3817, 0.8489, 0.8779], ["Al", 0.7188, 0.3521, 0.7836], ["O", 0.6468, 0.313, 0.6556], ["O", 0.8041, 0.2257, 0.7999], ["O", 0.7407, 0.2736, 0.5228], ["Sc", 0.9454, 0.1408, 0.5856], ["Al", 0.6455, 0.7112, 0.9189], ["O", 0.4915, 0.3876, 0.8814], ["O", 0.6095, 0.1798, 0.8415], ["O", 0.4851, 0.8073, 0.6456], ["Al", 0.3277, 0.2949, 0.697], ["Al", 0.8546, 0.3103, 0.9236], ["O", 0.4806, 0.532, 0.8057], ["O", 0.7602, 0.437, 0.7376], ["Al", 0.8855, 0.524, 0.7447], ["O", 0.4137, 0.1359, 0.628], ["O", 0.793, 0.9701, 0.9513], ["Al", 0.6039, 0.9308, 0.7327], ["O", 0.54, 0.5872, 0.6986], ["Al", 0.1103, 0.4089, 0.5462], ["O", 0.3989, 0.3879, 0.7333], ["Al", 0.0511, 0.5833, 0.6162], ["O", 0.0394, 0.4904, 0.7265], ["Sc", 0.4603, 0.7227, 0.8435], ["Al", 0.8745, 0.8709, 0.9185], ["O", 0.7719, 0.7817, 0.5857], ["Sc", 0.4725, 0.2012, 0.8804], ["O", 0.9325, 0.1456, 0.8584], ["O", 0.1402, 0.6654, 0.5814], ["O", 0.8867, 0.4036, 0.488], ["O", 0.7112, 0.4573, 0.8282], ["O", 0.424, 0.0618, 0.8239], ["Al", 0.9835, 0.19, 0.7227], ["Al", 0.5697, 0.4899, 0.8496], ["Al", 0.6828, 0.132, 0.5419], ["Al", 0.5787, 0.0153, 0.8284], ["O", 0.9399, 0.3006, 0.6803], ["O", 0.5621, 0.0254, 0.9006], ["Al", 0.2987, 0.471, 0.6246], ["O", 0.9983, 0.8784, 0.6006], ["Al", 0.3755, 0.3713, 0.5363], ["O", 0.5935, 0.0855, 0.4991], ["O", 0.3468, 0.2921, 0.8113], ["Al", 0.0706, 0.3904, 0.6828], ["O", 0.0235, 0.0022, 0.5178], ["Sc", 0.5791, 0.4277, 0.7081], ["O", 0.1441, 0.4829, 0.6452], ["Al", 0.7527, 0.8461, 0.8358], ["O", 0.4991, 0.3641, 0.5721], ["Sc", 0.1614, 0.1346, 0.5299], ["O", 0.2796, 0.2903, 0.8941], ["Al", 0.4349, 0.7214, 0.6019], ["O", 0.7558, 0.7975, 0.8916], ["Sc", 0.5915, 0.5167, 0.5413], ["Al", 0.5207, 0.2648, 0.6175], ["O", 0.7314, 0.8242, 0.5074], ["O", 0.8736, 0.7846, 0.8064], ["O", 0.3977, 0.8953, 0.4864], ["O", 0.4396, 0.2185, 0.9495], ["Al", 0.0952, 0.6649, 0.5269], ["O", 0.3704, 0.6056, 0.6303], ["O", 0.9328, 0.4884, 0.7988], ["O", 0.2541, 0.9424, 0.7491], ["O", 0.8418, 0.1123, 0.6407], ["O", 0.7788, 0.4246, 0.9469], ["O", 0.2459, 0.9778, 0.653], ["O", 0.1288, 0.1354, 0.5981], ["Al", 0.3878, 0.9157, 0.543], ["Al", 0.7978, 0.0125, 0.6804], ["O", 0.9585, 0.028, 0.7876], ["Al", 0.2907, 0.1811, 0.9366], ["Sc", 0.1691, 0.8238, 0.6138], ["O", 0.2889, 0.2697, 0.5081], ["O", 0.4854, 0.8284, 0.7328], ["Al", 0.3492, 0.443, 0.8988], ["O", 0.8423, 0.1117, 0.7231], ["Al", 0.679, 0.0705, 0.9341], ["O", 0.1081, 0.6134, 0.9648], ["O", 0.3026, 0.0379, 0.5576], ["O", 0.0948, 0.6801, 0.7907], ["O", 0.6543, 0.6432, 0.9707], ["O", 0.9935, 0.4777, 0.5749], ["O", 0.1621, 0.1126, 0.8418], ["Al", 0.6439, 0.8032, 0.5542], ["O", 0.6366, 0.1077, 0.9867], ["O", 0.1878, 0.1363, 0.9759], ["Sc", 0.2847, 0.972, 0.8464], ["O", 0.9051, 0.6372, 0.6243], ["O", 0.8588, 0.8701, 0.6805], ["O", 0.1839, 0.7631, 0.5016], ["O", 0.3329, 0.0608, 0.9032], ["O", 0.0408, 0.2707, 0.5384], ["Al", 0.8581, 0.4953, 0.8499], ["O", 0.1768, 0.2911, 0.6957], ["O", 0.6289, 0.6043, 0.4819], ["O", 0.4486, 0.4692, 0.502], ["O", 0.0971, 0.0796, 0.7211], ["Al", 0.0248, 0.7806, 0.8293], ["O", 0.7499, 0.0101, 0.8319], ["O", 0.0787, 0.7257, 0.6588], ["O", 0.2568, 0.4234, 0.5707], ["O", 0.6395, 0.9924, 0.6806], ["O", 0.9837, 0.2656, 0.9466], ["Al", 0.0209, 0.0273, 0.8424], ["O", 0.3589, 0.1497, 0.7177], ["Sc", 0.8947, 0.8885, 0.5434], ["O", 0.5366, 0.9135, 0.566], ["O", 0.9132, 0.5924, 0.8866], ["O", 0.3217, 0.7465, 0.8039], ["Al", 0.0903, 0.9629, 0.7622], ["O", 0.7506, 0.1901, 0.9104], ["O", 0.3263, 0.8104, 0.578], ["Al", 0.8759, 0.8096, 0.742], ["Al", 0.8453, 0.6431, 0.5715], ["Al", 0.9596, 0.2715, 0.8255], ["Al", 0.2175, 0.2573, 0.8427], ["Sc", 0.5374, 0.9994, 0.6259], ["Al", 0.2709, 0.084, 0.6116], ["Al", 0.9321, 0.7866, 0.642], ["O", 0.5494, 0.6769, 0.5653], ["Sc", 0.1056, 0.6827, 0.7245], ["O", 0.3116, 0.5621, 0.865], ["O", 0.9623, 0.7706, 0.9463], ["Al", 0.7691, 0.1649, 0.8539], ["O", 0.7641, 0.5151, 0.5572], ["O", 0.5842, 0.6248, 0.878], ["O", 0.0983, 0.3506, 0.834], ["O", 0.9609, 0.9071, 0.8737], ["O", 0.3269, 0.4635, 0.9525], ["O", 0.2954, 0.7112, 0.7126], ["Al", 0.8046, 0.056, 0.7757], ["O", 0.9433, 0.705, 0.532], ["O", 0.2232, 0.5002, 0.7871], ["O", 0.54, 0.8115, 0.9401], ["O", 0.1544, 0.1243, 0.4651], ["O", 0.8888, 0.6641, 0.7255], ["Sc", 0.4639, 0.1857, 0.7725], ["O", 0.1152, 0.7027, 0.8693], ["O", 0.8783, 0.3508, 0.8681], ["O", 0.3687, 0.9225, 0.9737], ["O", 0.7536, 0.9083, 0.752], ["Al", 0.2149, 0.6321, 0.8264], ["Al", 0.8598, 0.3851, 0.548], ["Al", 0.081, 0.4281, 0.782], ["O", 0.8129, 0.047, 0.5538], ["O", 0.5943, 0.8494, 0.8271], ["Al", 0.4367, 0.9315, 0.9227], ["O", 0.5868, 0.3068, 0.7619], ["O", 0.1199, 0.9091, 0.8181], ["O", 0.1076, 0.519, 0.5032], ["Al", 0.3676, 0.4391, 0.786], ["O", 0.8557, 0.2959, 0.5955], ["O", 0.5908, 0.0497, 0.7691], ["O", 0.6103, 0.1444, 0.5931]]}, "structure_after_r2scan": {"lattice_angstrom": [[11.336, 0.0, 0.0], [0.0, 11.336, 0.0], [0.0, 0.0, 31.018]], "sites_fractional": [["Ga", 0.0196, 0.0184, 0.4559], ["Ga", 0.2466, 0.238, 0.4494], ["Ga", 0.9915, 0.4813, 0.4574], ["Ga", 0.2685, 0.7914, 0.4575], ["Ga", 0.5057, 0.9952, 0.4599], ["Ga", 0.7691, 0.2869, 0.4646], ["Ga", 0.5035, 0.518, 0.4499], ["Ga", 0.7132, 0.7221, 0.4597], ["As", 0.1245, 0.3755, 0.4093], ["As", 0.3886, 0.1232, 0.4105], ["As", 0.1264, 0.8829, 0.4088], ["As", 0.3675, 0.6389, 0.4115], ["As", 0.6277, 0.3764, 0.4124], ["As", 0.8673, 0.132, 0.4174], ["As", 0.6218, 0.8689, 0.4115], ["As", 0.8767, 0.6293, 0.4167], ["Ga", 0.9962, 0.246, 0.3664], ["Ga", 0.2542, 0.0056, 0.3649], ["Ga", 0.0005, 0.7501, 0.3667], ["Ga", 0.2498, 0.5037, 0.3655], ["Ga", 0.5054, 0.2515, 0.3652], ["Ga", 0.7494, 0.0006, 0.368], ["Ga", 0.4988, 0.7515, 0.3643], ["Ga", 0.7544, 0.5037, 0.3671], ["As", 0.125, 0.125, 0.3198], ["As", 0.375, 0.375, 0.3198], ["As", 0.125, 0.625, 0.3198], ["As", 0.375, 0.875, 0.3198], ["As", 0.625, 0.125, 0.3198], ["As", 0.875, 0.375, 0.3198], ["As", 0.625, 0.625, 0.3198], ["As", 0.875, 0.875, 0.3198], ["Ga", 0.0, 0.0, 0.2741], ["Ga", 0.25, 0.25, 0.2741], ["Ga", 0.0, 0.5, 0.2741], ["Ga", 0.25, 0.75, 0.2741], ["Ga", 0.5, 0.0, 0.2741], ["Ga", 0.75, 0.25, 0.2741], ["Ga", 0.5, 0.5, 0.2741], ["Ga", 0.75, 0.75, 0.2741], ["As", 0.125, 0.375, 0.2284], ["As", 0.375, 0.125, 0.2284], ["As", 0.125, 0.875, 0.2284], ["As", 0.375, 0.625, 0.2284], ["As", 0.625, 0.375, 0.2284], ["As", 0.875, 0.125, 0.2284], ["As", 0.625, 0.875, 0.2284], ["As", 0.875, 0.625, 0.2284], ["Ga", 0.0, 0.25, 0.1827], ["Ga", 0.25, 0.0, 0.1827], ["Ga", 0.0, 0.75, 0.1827], ["Ga", 0.25, 0.5, 0.1827], ["Ga", 0.5, 0.25, 0.1827], ["Ga", 0.75, 0.0, 0.1827], ["Ga", 0.5, 0.75, 0.1827], ["Ga", 0.75, 0.5, 0.1827], ["As", 0.125, 0.125, 0.1371], ["As", 0.375, 0.375, 0.1371], ["As", 0.125, 0.625, 0.1371], ["As", 0.375, 0.875, 0.1371], ["As", 0.625, 0.125, 0.1371], ["As", 0.875, 0.375, 0.1371], ["As", 0.625, 0.625, 0.1371], ["As", 0.875, 0.875, 0.1371], ["Ga", 0.0011, 0.9963, 0.092], ["Ga", 0.2488, 0.2558, 0.0918], ["Ga", 0.0003, 0.4953, 0.0898], ["Ga", 0.2523, 0.7505, 0.0897], ["Ga", 0.5036, 0.9953, 0.0935], ["Ga", 0.7498, 0.2543, 0.0893], ["Ga", 0.4948, 0.5006, 0.0883], ["Ga", 0.7565, 0.7421, 0.0916], ["As", 0.13, 0.3778, 0.0421], ["As", 0.3757, 0.122, 0.0527], ["As", 0.1186, 0.8684, 0.0434], ["As", 0.3719, 0.6311, 0.0393], ["As", 0.6161, 0.3722, 0.0413], ["As", 0.892, 0.1304, 0.0458], ["As", 0.6273, 0.8658, 0.0483], ["As", 0.868, 0.61, 0.0428], ["Ga", 0.0404, 0.225, 0.9958], ["Ga", 0.2556, 0.9995, 0.007], ["Ga", 0.0112, 0.7182, 0.0004], ["Ga", 0.226, 0.5229, 0.9921], ["Ga", 0.5087, 0.214, 0.0018], ["Ga", 0.7493, 0.0065, 0.012], ["Ga", 0.5188, 0.7446, 0.9962], ["Ga", 0.7261, 0.5035, 0.992], ["Al", 0.3244, 0.8032, 0.7531], ["Al", 0.0187, 0.6455, 0.9143], ["Al", 0.2298, 0.0364, 0.705], ["Al", 0.7846, 0.2591, 0.6474], ["Al", 0.4298, 0.6965, 0.6878], ["O", 0.3723, 0.3485, 0.6484], ["O", 0.0128, 0.8338, 0.7369], ["O", 0.9957, 0.2736, 0.7683], ["O", 0.3646, 0.8432, 0.8793], ["Al", 0.7024, 0.3428, 0.7835], ["O", 0.6299, 0.3051, 0.6561], ["O", 0.788, 0.2164, 0.7998], ["O", 0.729, 0.2697, 0.5226], ["Sc", 0.9317, 0.1379, 0.5861], ["Al", 0.6327, 0.7021, 0.9188], ["O", 0.4772, 0.3801, 0.8809], ["O", 0.5933, 0.1697, 0.8413], ["O", 0.4688, 0.7994, 0.6456], ["Al", 0.3113, 0.2872, 0.6968], ["Al", 0.8408, 0.3014, 0.9235], ["O", 0.4657, 0.5204, 0.805], ["O", 0.744, 0.4293, 0.738], ["Al", 0.8699, 0.5158, 0.7452], ["O", 0.3993, 0.129, 0.6273], ["O", 0.7815, 0.9636, 0.9516], ["Al", 0.5888, 0.9228, 0.7321], ["O", 0.524, 0.5796, 0.6987], ["Al", 0.0977, 0.4008, 0.5456], ["O", 0.3817, 0.381, 0.733], ["Al", 0.0369, 0.5751, 0.6154], ["O", 0.024, 0.4824, 0.727], ["Sc", 0.4426, 0.7157, 0.8456], ["Al", 0.8608, 0.8628, 0.9186], ["O", 0.7581, 0.7763, 0.5856], ["Sc", 0.4607, 0.1937, 0.8818], ["O", 0.9158, 0.1355, 0.8584], ["O", 0.126, 0.6586, 0.581], ["O", 0.8768, 0.3993, 0.4878], ["O", 0.6964, 0.4479, 0.8282], ["O", 0.4083, 0.0506, 0.8237], ["Al", 0.9696, 0.1827, 0.7226], ["Al", 0.5548, 0.482, 0.8489], ["Al", 0.6711, 0.128, 0.5419], ["Al", 0.5632, 0.0063, 0.8277], ["O", 0.9241, 0.2937, 0.6804], ["O", 0.5482, 0.018, 0.9018], ["Al", 0.2835, 0.464, 0.6246], ["O", 0.9851, 0.8716, 0.5999], ["Al", 0.3625, 0.3662, 0.5361], ["O", 0.5818, 0.0802, 0.4996], ["O", 0.3295, 0.2826, 0.811], ["Al", 0.0548, 0.3837, 0.6829], ["O", 0.0122, 0.9927, 0.5159], ["Sc", 0.5625, 0.4208, 0.7087], ["O", 0.1288, 0.4763, 0.6454], ["Al", 0.7368, 0.8373, 0.8359], ["O", 0.4852, 0.3586, 0.5722], ["Sc", 0.1472, 0.1266, 0.5294], ["O", 0.2653, 0.2859, 0.8948], ["Al", 0.4208, 0.7139, 0.6016], ["O", 0.7416, 0.7901, 0.8917], ["Sc", 0.5791, 0.5099, 0.5407], ["Al", 0.5057, 0.2582, 0.6173], ["O", 0.719, 0.8188, 0.5075], ["O", 0.8575, 0.7759, 0.8063], ["O", 0.3869, 0.8901, 0.4861], ["O", 0.4289, 0.2139, 0.9499], ["Al", 0.0828, 0.6588, 0.5263], ["O", 0.355, 0.5991, 0.6304], ["O", 0.9175, 0.4803, 0.7992], ["O", 0.2384, 0.933, 0.7486], ["O", 0.8261, 0.1064, 0.6406], ["O", 0.7657, 0.4159, 0.947], ["O", 0.2311, 0.9705, 0.6527], ["O", 0.1142, 0.1269, 0.5978], ["Al", 0.3744, 0.9089, 0.5427], ["Al", 0.7833, 0.0058, 0.6801], ["O", 0.9445, 0.0198, 0.788], ["Al", 0.2791, 0.177, 0.9374], ["Sc", 0.1553, 0.816, 0.6134], ["O", 0.2745, 0.2643, 0.5087], ["O", 0.4706, 0.8207, 0.7327], ["Al", 0.3369, 0.4379, 0.899], ["O", 0.8288, 0.1032, 0.7232], ["Al", 0.6661, 0.0628, 0.9349], ["O", 0.0982, 0.6079, 0.9649], ["O", 0.2878, 0.0299, 0.5575], ["O", 0.0808, 0.6734, 0.7906], ["O", 0.6458, 0.6376, 0.971], ["O", 0.9807, 0.4694, 0.5744], ["O", 0.1464, 0.1052, 0.8433], ["Al", 0.6304, 0.7964, 0.554], ["O", 0.6288, 0.1046, 0.9875], ["O", 0.1776, 0.1336, 0.977], ["Sc", 0.269, 0.9656, 0.8476], ["O", 0.8925, 0.6313, 0.6233], ["O", 0.8439, 0.8628, 0.6798], ["O", 0.172, 0.7552, 0.5002], ["O", 0.3205, 0.057, 0.9037], ["O", 0.0261, 0.2629, 0.539], ["Al", 0.8432, 0.4861, 0.8505], ["O", 0.1601, 0.2835, 0.696], ["O", 0.6195, 0.5988, 0.4818], ["O", 0.4381, 0.4613, 0.5011], ["O", 0.0821, 0.0711, 0.7212], ["Al", 0.0091, 0.7726, 0.8295], ["O", 0.734, 0.0009, 0.8314], ["O", 0.0648, 0.7203, 0.6588], ["O", 0.2433, 0.4176, 0.5706], ["O", 0.6252, 0.9852, 0.6802], ["O", 0.9702, 0.2575, 0.9468], ["Al", 0.0062, 0.0185, 0.8426], ["O", 0.3426, 0.1423, 0.7176], ["Sc", 0.8824, 0.884, 0.5427], ["O", 0.5229, 0.9064, 0.5661], ["O", 0.8995, 0.5825, 0.8874], ["O", 0.3083, 0.7383, 0.8042], ["Al", 0.0753, 0.9543, 0.7623], ["O", 0.735, 0.1825, 0.9101], ["O", 0.3126, 0.803, 0.5774], ["Al", 0.8596, 0.8013, 0.7415], ["Al", 0.8315, 0.6389, 0.5708], ["Al", 0.9446, 0.2612, 0.8257], ["Al", 0.2023, 0.2498, 0.8438], ["Sc", 0.5235, 0.9934, 0.6254], ["Al", 0.2563, 0.0765, 0.6114], ["Al", 0.9183, 0.7804, 0.6413], ["O", 0.5361, 0.67, 0.5652], ["Sc", 0.0891, 0.6753, 0.7247], ["O", 0.3001, 0.5586, 0.8654], ["O", 0.95, 0.7637, 0.9465], ["Al", 0.7531, 0.1557, 0.8537], ["O", 0.7514, 0.5103, 0.5569], ["O", 0.5701, 0.6165, 0.8777], ["O", 0.0822, 0.3412, 0.8345], ["O", 0.947, 0.8973, 0.8735], ["O", 0.3188, 0.4599, 0.9528], ["O", 0.2801, 0.702, 0.7132], ["Al", 0.7914, 0.0475, 0.7756], ["O", 0.9306, 0.6988, 0.5314], ["O", 0.2074, 0.4912, 0.7882], ["O", 0.5259, 0.8017, 0.9397], ["O", 0.1433, 0.1203, 0.4645], ["O", 0.8737, 0.6556, 0.7255], ["Sc", 0.4481, 0.1761, 0.7727], ["O", 0.1004, 0.6937, 0.8692], ["O", 0.8635, 0.3412, 0.868], ["O", 0.3613, 0.9212, 0.975], ["O", 0.7385, 0.9006, 0.7516], ["Al", 0.2003, 0.6249, 0.8264], ["Al", 0.8472, 0.3802, 0.5481], ["Al", 0.0651, 0.4198, 0.7829], ["O", 0.802, 0.0437, 0.5536], ["O", 0.578, 0.8412, 0.8279], ["Al", 0.4242, 0.9251, 0.9236], ["O", 0.5699, 0.2979, 0.762], ["O", 0.1057, 0.9012, 0.8181], ["O", 0.0967, 0.5122, 0.5033], ["Al", 0.3516, 0.4294, 0.786], ["O", 0.8392, 0.2915, 0.5959], ["O", 0.5748, 0.0413, 0.7686], ["O", 0.597, 0.1387, 0.593]]}, "definitions": "The barrier for holes is the channel's valence edge less the insulator's, and that for electrons is the insulator's conduction edge less the channel's. By our own rule, the glass's valence edge passes over one filled level for every 20 anions, which in oxides usually puts it 0.2 to 0.7 eV under the highest, and with nitrogen can put it further. Its conduction edge passes over up to as many empty levels that are spread over fewer than ten atoms.", "run_times": ["r²SCAN and HSE06 on the channel's crystal in our DFT code (8 atoms): 46 s on 16 vCPUs (Intel Xeon).", "melt, quench and vibrations of the glass with PET-MAD, 6 runs (125 atoms): 2,991 to 3,122 s each on 4 vCPUs (AMD EPYC).", "r²SCAN relaxation of the glass in our DFT code, 6 runs (125 atoms): 108 to 453 s each on 16 vCPUs (AMD EPYC, Intel Xeon).", "levels of the glass in our DFT code, once with HSE06 and twice with dielectric-dependent PBE0, 6 runs (125 atoms): 178 to 411 s each on 16 vCPUs (AMD EPYC, Intel Xeon).", "melt and quench of the insulator on the channel with PET-MAD, 10 runs (250 atoms): 623 to 1,320 s each on 16 vCPUs (AMD EPYC, Intel Xeon).", "r²SCAN relaxation of the stack in our DFT code, 10 runs (250 atoms): 153 to 406 s each on 16 vCPUs (AMD EPYC, Intel Xeon)."]}